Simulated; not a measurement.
{"formula": "Mn2B", "space_group": "Fddd", "property": "altermagnetism and spin splitting", "method": {"name": "r²SCAN", "program": "dft", "known_error": "Its classing of a given order agreed with a second analysis for all 137 antiferromagnets in our tests, so it is as sure as the calculated order and structure."}, "notes": ["The remaining notes are on the crystal's structure and ground state.", "r²SCAN can give a metal moments that are too large, or that the real one lacks, and can choose the wrong order."], "values": {"is_altermagnet": false, "largest_spin_moment_within_a_sphere_μB": 2.55}, "structure": {"origin_choice": 2, "cell": {"a": 4.151, "b": 7.273, "c": 14.563}, "sites": [["Mn", "16f", 0.125, 0.2936, 0.125], ["Mn", "16g", 0.125, 0.125, 0.5436], ["B", "16g", 0.125, 0.125, 0.0003]], "relaxed_in": "r²SCAN", "starting_structure": "a calculated one from the Open Quantum Materials Database"}, "ground_state": {"method": "r²SCAN", "program": "dft", "energy_above_hull_meV_per_atom": 37, "magnetic_order": "antiferromagnetic"}, "notes_on_the_results": {"notes": ["In the calculated order, spins are opposed in all of the Mn1–Mn1 pairs at 2.39 Å and in all at 2.45 Å. An element's sites are numbered as they come in the structure. The real crystal's pattern can be another.", "It isn't an altermagnet, since an inversion takes one spin's atoms to the other's, which makes the two spins' bands the same at every k-point. None of the orders that were searched is one."]}}